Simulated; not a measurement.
{"formula": "AgBiSCl2", "space_group": "Cmcm", "property": "large polarons", "method": {"name": "r²SCAN, by Fröhlich's model and Feynman's solution of it, from the band masses, the Born charges and the vibrations at Γ", "program": "dft", "known_error": "In our tests on six simple semiconductors and halides, the electrons' coupling lay within 20% of the value that follows from measurements in five (listed by Devreese, arXiv:cond-mat/0004497) and was half of it in CuCl (whose measured phonon we took from memory), and holes, edges of d or f bands and compounds of Pb, Bi or Po weren't tested."}, "notes": ["Spin–orbit coupling is left out. Where an edge is made of the levels of Bi, other than s levels, it can change that carrier's mass severalfold, and the other values change with the mass.", "Masses are in electron masses, at the polar phonons' energy from each band edge, and α is the Fröhlich coupling. The model leaves out short-range forces, which can trap a carrier whatever its α.", "Here k is in the reciprocal vectors of the cell that is given.", "The remaining notes are on the crystal's structure and ground state.", "r²SCAN puts Cu's and Ag's filled d levels too high, so such a compound's gap is typically 1 to 2 eV too narrow, and can close.", "With spin–orbit coupling a gap in r²SCAN is usually too narrow, so it needn't be nearer the real one than the gap without."], "caution": "Some of these results are doubtful; see the notes after them.", "structure": {"cell": {"a": 4.022, "b": 13.846, "c": 8.741}, "sites": [["Ag", "4a", 0, 0, 0], ["Bi", "4c", 0, 0.2911, 0.25], ["S", "4c", 0, 0.9186, 0.25], ["Cl", "8f", 0, 0.3427, 0.5614]], "relaxed_in": "r²SCAN", "starting_structure": "a measured one from the Crystallography Open Database"}, "values": {"electron_frohlich_coupling": null, "electron_polaron_binding_meV": null, "electron_polaron_mass_m_e": null, "hole_frohlich_coupling": null, "hole_polaron_binding_meV": null, "hole_polaron_mass_m_e": null, "mean_longitudinal_polar_phonon_meV": null}, "ground_state": {"method": "r²SCAN", "program": "dft", "energy_above_hull_meV_per_atom": 0, "magnetic_order": "none"}, "notes_on_the_results": {"notes": ["A polar vibration is so soft that the coupling depends on small errors in the forces. The lowest polar one lies at 7 cm⁻¹, and its kinetic energy is 58% Ag and 32% Bi. Adding (2.5 meV)² to the square of each vibration's energy changes the coupling by more than our limit of 8%.", "ε∞ is 6.29 and ε₀ is too large to be sure of, and 1/ε∞ − 1/ε₀, as a mean over directions, is 0.150. The longitudinal polar modes that screen most lie between 3 and 33 meV. One mean stands for them only roughly. Of all this, only ε∞ counts as a value.", "Electrons, at the zone-boundary point k = (0, 1, 0): the conductivity mass is 0.39, and α uses ⟨√m⟩² = 0.50. Summed over the polar modes, α is 3.62, and with a mean phonon of 14 meV the length √(ħ/2mω) is 23.0 Å. The polaron is bound by 55.1 meV, and its mass is 1.3. With the band's anisotropy, the coupling is taken to add to the polaron's mass as α = 4.63 would in a round band. By direction and band, the masses run from about 0.20 to 3.4 or more, so one mass stands for them only roughly. None of these numbers for the electrons counts as a value, since they rest on that soft vibration.", "Holes, at the zone-boundary point k = (0, 1, 0): the conductivity mass is 0.92, and α uses ⟨√m⟩² = 1.1. Summed over the polar modes, α is 4.92, and with a mean phonon of 16 meV the length √(ħ/2mω) is 15.2 Å. The polaron is bound by 83.1 meV, and its mass is 6.1. With the band's anisotropy, the coupling is taken to add to the polaron's mass as α = 5.96 would in a round band. By direction and band, the masses run from about 0.54 to 3.7 or more, so one mass stands for them only roughly. The polaron's mass is unsure, since at so strong a coupling it rises steeply with any error in α, and the carrier may trap itself. Another valley at a point near k = (0.35, 0, 0), 0.08 eV further from the gap, is left out. None of these numbers for the holes counts as a value, since they rest on that soft vibration.", "The lowest vibration at Γ, at 7 cm⁻¹, is too near zero to tell whether the crystal would distort.", "With so narrow a calculated gap, ε∞ and a light band's mass can be far off, and the polarons' values with them."]}, "run_times": {"this_property": ["r²SCAN DFPT Γ-point phonons, permittivity and Born charges with their ground state (10 atoms, 120 k-points, further k-points of its own for the field's response): 61 s on 16 vCPUs (AMD EPYC).", "r²SCAN DFPT Γ-point phonons with their ground state (10 atoms, 400 k-points): 73 s on 16 vCPUs (AMD EPYC).", "r²SCAN single point with band energies, 4 runs (10 atoms, 40 k-points): from 9 s (bands at 6 k-points) to 19 s (bands at 56 k-points) on 4 vCPUs (AMD EPYC), summing to 49 s.", "Together these used 39 vCPU-minutes."]}}